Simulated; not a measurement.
{"film": "amorphous InGaZnO₄", "defect": "one added H", "method": "Plane-wave PAW DFT in VASP 6.6.1, with the potentials In_d, Ga_d_GW, Zn, O and H, at 450 eV, in a periodic amorphous cell of about 72 metal atoms, made self-consistent at the one k-point (¼, ¼, ¼). Each run begins with a rough one in PBEsol, which in a charged cell gives a BRMIX warning, as it starts from neutral atoms. Every run is a single point at a structure that r²SCAN relaxed in our DFT code, in a cell that a learned potential had quenched. A defect's structure is a minimum from a search about one site. It needn't be the lowest there, nor its charge the stable one. The cell has one defect for about 100 O, and a uniform background cancels any charge. Its O are matched to the perfect film's by the least movement, which also names any vacant site, and a distance from the defect is from the nearest of that site and its H. r²SCAN and LAK are meta-GGAs, and HSE06 is a screened hybrid. A quadrupole coupling, as NMR sees it, is C_Q = eQV_zz/h, where V_zz is the largest principal value in size of the electric field gradient at the nucleus, with the atoms at rest and no spin. η is that tensor's asymmetry, from 0 to 1, and near 1 the sign of C_Q means little. Q is 2.85783 for ²H, −25.58 for ¹⁷O, 772 for ¹¹⁵In, 107 for ⁷¹Ga and 122 for ⁶⁷Zn, in mb (Pyykkö, Mol. Phys. 116, 1328, 2018), the last good to 8%. The cores are frozen, so their polarisation is left out. The atoms described are any H, any hydroxyl's O, the nearest metal to any H on metal and, where electrons are trapped, the nearby metal or pair of metals whose spheres gain most s electrons in r²SCAN. Beside an H, those must also match the metals that hold the electrons in our DFT code. If that leaves no O or no metal, the most changed one is added, which is that within 4 Å whose 1s level the defect moves most, up or down. In, Ga and Zn count as bonded to O within 2.65, 2.35 and 2.5 Å, and to H within 2.45, 2.2 and 2.25, and H to O within 1.3.", "film's_making": "The film is modelled by 8 cubic, periodic and stoichiometric cells of 168 atoms, with no surface and no hydrogen of their own. A learned potential cooled each from a melt, at 10 K/ps from 1,900 to 700 K, at no pressure. r²SCAN relaxed the cells to zero pressure, though a cube keeps a shear stress of about 1 GPa, and aged them: it put a vacancy (neutral, and +2) or a proton at each O, or a hydride beside each metal atom, relaxed, undid that and relaxed again, and kept any form that was over 0.04 eV lower with no O–O or metal–metal bond. A wider search can still find lower ones. A sputtered or ALD film isn't made so, and its structure may differ.", "known_errors": "Against PySCF's r²SCAN with all electrons in 11 small molecules, the gradients at In, Ga and Zn were on average 10 to 12% too small with the usual potentials, and 2 to 4% with semicore ones, which free the next s and p shells. With either they were about 4% too small at O, and 3% too large at H. In four cells of amorphous InGaZnO₄, semicore potentials raised In's by 10%, Ga's by 9% and Zn's by 4%. No value here is corrected for that. In five defects' cells with the usual potentials, a cutoff of 600 eV or four k-points moved an element's in r²SCAN by under 1% on average. No larger cell was tried, and no second code has repeated a film.", "lab_check": "Against seven measured couplings of Zn, Ga and O in crystalline oxides and hydroxides, r²SCAN's median miss was 20%, which misses our bar of 15%, LAK's 20% and HSE06's 18%. r²SCAN's were 20 to 26% too small at three Ga, 43% at the one Zn, and up to 17% too large at three O. With semicore potentials, which we tried afterwards, its median miss was 18%. We found none at In or H, or in a film.", "series": "Quadrupole couplings: added H atoms in amorphous InGaZnO₄", "cell": {"name": "cell 3, site 110", "atoms_with_no_defect": "In24 Ga24 Zn24 O96", "side_Å": 12.92, "film's_density_g/cm³": 5.84}, "charge": "−1", "hydrogen_is": "H on metal", "atoms_within_4_Å_of_the_defect_or_described_below,_by_their_numbers_in_this_cell,_xyz_in_Å": "H 168: 0.00 0.00 0.00; Ga 42: 0.55 0.12 1.45; O 128: -0.51 1.98 -1.80; O 87: -0.80 0.68 2.60; O 118: -0.88 -2.68 -0.04; O 135: 2.36 0.49 1.50; Zn 62: -2.03 1.96 -0.55; O 131: 0.70 -1.49 2.57; O 130: 1.78 -2.56 0.04; Ga 43: 0.23 -2.85 1.40; In 12: 0.47 -2.72 -1.62; O 110: -3.18 0.57 0.22; Ga 33: 1.00 2.86 -1.24; O 161: 1.12 3.18 0.54; O 114: 2.14 -0.98 -2.62; O 147: 2.67 2.05 -1.33; Ga 46: 3.08 0.53 -2.26; O 103: -1.96 3.29 0.83; Zn 67: 2.64 2.45 1.58", "about_this_form": ["This form came from a search for H on metal, which usually isn't the lowest at this charge: in r²SCAN a hydroxyl beside a metal–metal bond is often lower."], "nuclei": [{"nucleus": "²H of atom 168", "is": "an H on metal", "neighbours_(and_how_many_O_each_metal_has)": "Ga at 1.55 Å (3 O); nearest O at 2.72 and 2.81 Å", "C_Q_MHz": {"r²SCAN": 0.077, "LAK": 0.08, "HSE06": 0.077}, "η": {"r²SCAN": 0.04, "LAK": 0.04, "HSE06": 0.05}}, {"nucleus": "¹⁷O of atom 87", "is": "the most changed O within 4 Å", "neighbours_(and_how_many_O_each_metal_has)": "Ga at 1.86 Å (3 O), In at 2.10 Å (6 O), In at 2.25 Å (6 O)", "from_the_defect_Å": 2.81, "in_the_perfect_film": "Ga at 1.81 Å (4 O), In at 2.13 Å (6 O), In at 2.29 Å (6 O)", "moved_from_there_Å": 0.07, "in_the_perfect_film_in_r²SCAN": {"C_Q_MHz": 4.42, "η": 0.48}, "C_Q_MHz": {"r²SCAN": 5.26, "LAK": 4.98, "HSE06": 5.44}, "η": {"r²SCAN": 0.32, "LAK": 0.3, "HSE06": 0.36}}, {"nucleus": "⁷¹Ga of atom 42", "is": "the nearest metal to an H on metal", "neighbours": "O at 1.85, 1.86 and 1.97 Å; H at 1.55 Å; nearest metal Ga at 2.99 Å", "from_the_defect_Å": 1.55, "in_the_perfect_film": "O at 1.80, 1.81, 1.91 and 1.92 Å; nearest metal In at 2.84 Å", "moved_from_there_Å": 0.97, "in_the_perfect_film_in_r²SCAN": {"C_Q_MHz": -30.3, "η": 0.55}, "C_Q_MHz": {"r²SCAN": 36.7, "LAK": 36.7, "HSE06": 37.5}, "η": {"r²SCAN": 0.44, "LAK": 0.42, "HSE06": 0.43}}], "other_atoms_within_4_Å": {"columns": "the atom (and its neighbours), its distance from the defect in Å, C_Q in MHz in the perfect film in r²SCAN, the same here in r²SCAN, LAK and HSE06, and η here in r²SCAN", "rows": ["O 128 (GaZn2) 2.72 5.16 5.39 5.01 5.56 0.22", "O 118 (In2Ga) 2.82 3.33 3.76 3.42 3.98 0.56", "O 135 (In2GaZn, was InGaZn) 2.84 -5.57 4.58 4.33 4.75 0.88", "Zn 62 (4 O) 2.87 13.2 13.8 14.1 14.4 0.62", "O 131 (In2Ga2) 3.05 -1.78 -1.73 -1.70 -1.75 0.47", "O 130 (InGa2) 3.11 -4.12 -4.32 -3.99 -4.53 0.80", "Ga 43 (5 O) 3.18 -21.3 -20.1 -20.2 -20.8 0.84", "In 12 (6 O) 3.20 401 407 403 427 0.60", "O 110 (In2Zn) 3.24 5.59 5.57 5.03 5.89 0.03", "Ga 33 (4 O) 3.28 20.8 22.1 22.0 23.0 0.40", "O 161 (InGaZn) 3.41 5.20 5.18 4.79 5.41 0.28", "O 114 (InGaZn2) 3.53 -3.41 -3.53 -3.31 -3.69 0.48", "O 147 (InGa2) 3.62 4.84 4.78 4.54 4.93 0.16", "Ga 46 (4 O) 3.86 30.0 27.9 27.8 28.9 0.63", "O 103 (InGaZn) 3.92 5.06 5.10 4.71 5.32 0.38", "Zn 67 (4 O) 3.93 17.7 15.9 16.3 16.1 0.49"]}, "run_times": ["r²SCAN ground state, with core levels and field gradients, in VASP, 2 runs (168 to 169 atoms): 440 to 558 s each on 16 vCPUs (AMD EPYC, Intel Xeon).", "LAK ground state, with core levels and field gradients, in VASP (169 atoms): 1,178 s on 16 vCPUs (AMD EPYC).", "HSE06 ground state, with core levels and field gradients, in VASP (169 atoms): 4,896 s on 16 vCPUs (AMD EPYC)."]}